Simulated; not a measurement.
{"formula": "Mo6Fe7", "space_group": "R-3m", "property": "vacancy", "of": {"defect": "Mo vacancy", "site": ["Mo", "6c", 0, 0, 0.4537], "charge": 0}, "method": {"name": "r²SCAN supercell, relaxed in a fixed cell", "program": "dft", "known_error": "In 25 pure metals the vacancy's energy was 0.3 eV from the measured one on average and up to 1.1 eV off; no alloy or metallic compound was checked, and of magnetic compounds only two oxides, whose O vacancies were 0.3 and 0.9 eV too high."}, "notes": ["It is in an antiferromagnetic supercell of 104 atoms that repeats every 9.6 Å.", "An element's sites are numbered in the order in which the structure lists them.", "The remaining notes are on the crystal's structure and ground state.", "r²SCAN puts the magnetic metals Cr, Fe and Co too low in energy beside many of their compounds, so one that has been made can seem unstable, most of all where that element is among its competing phases.", "r²SCAN can give a metal moments that are too large, or that the real one lacks, and can choose the wrong order."], "caution": "Some of these results are doubtful; see the notes after them.", "structure": {"cell": {"a": 4.793, "c": 26.052}, "sites": [["Mo", "6c", 0, 0, 0.1682], ["Mo", "6c", 0, 0, 0.3499], ["Mo", "6c", 0, 0, 0.4537], ["Fe", "3a", 0, 0, 0], ["Fe", "18h", 0.1656, 0.8344, 0.7429]], "relaxed_in": "r²SCAN", "starting_structure": "a calculated one from the Materials Project"}, "values": {"formation_energy_with_its_atom_put_in_its_element_eV": 1.95, "the_same_with_no_atom_moved_eV": 2.61, "element_as": "bcc Mo (space group Im-3m)", "change_of_net_moment_muB": 2.2}, "ground_state": {"method": "r²SCAN", "program": "dft", "energy_above_hull_meV_per_atom": 129, "magnetic_order": "antiferromagnetic"}, "notes_on_the_results": {"notes": ["Of the sites that DFT relaxed, the cheapest is Mo3.", "Relaxing moves the nearest atoms: 2 Mo by 0.09 to 0.51 Å inwards; 6 Fe by 0.08 Å inwards.", "A learned potential (PET-OMat) gave DFT its first guesses, and found no other low minimum by pushing the atoms around this vacancy. From the undistorted crystal, DFT reached the same energy. Also relaxed: Mo1 from a pushed guess, 0.57 eV higher (its largest move is Fe's 2.65 Å and its shortest new contact is Fe–Mo at 2.73 Å); Mo1 from its first guess, 1.22 eV higher (its largest move is Mo's 0.11 Å); Mo2, 1.24 eV higher (its largest move is Mo's 0.10 Å). That comparison is only on the relaxation's coarser k-points.", "The crystal lies above a mixture that has elemental Mo, so Mo's chemical potential in it may be above the element's, which would raise the energy by as much."]}, "run_times": {"this_property": ["The learned potential PET-OMat, relaxations of a supercell with a vacancy (103 atoms, 3 defect positions): 41 s on 16 vCPUs (AMD EPYC).", "r²SCAN relaxation in a fixed cell, 6 runs (16 k-points, spin-polarised): from 3.7 min (103 atoms, 7 steps) to 7.1 min (103 atoms, 5 steps) on 16 vCPUs, summing to 29 min.", "r²SCAN single point, 6 runs (spin-polarised): from 7 s (26 atoms, 64 k-points) to 11 min (103 atoms, 108 k-points) on 16 vCPUs, summing to 22 min.", "Together these used 14 vCPU-hours.", "Its runs, timed or not, include those on the perfect crystal, but not any shared ones behind its element's energy."]}}